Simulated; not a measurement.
{"series": "Responses to fields and strains: Fluorite oxides with 2 Gd on cation sites, 2 Sc on cation sites and 2 anion vacancies, in a cell of 32 formula units, stress-free", "what_changes": "the host", "about": "These values are gathered from the members' own records, and the series may have further members that aren't given here. A pair of members is compared in the methods that have both. The methods disagree on it if two put it in opposite orders, each by more than any stated margin, and it's otherwise too close to tell if one is within that margin. Signs are counted likewise. A percentage is null where the mean size is within the margin. Agreement between methods doesn't show that they're right.", "quantities": [{"quantity": "the polar phase's mean static permittivity", "methods_and_checks": ["DFT, for one domain at 0 K, from structures that the learned potential PET-MAD proposed. Each functional has its own relaxations. Against measurements, the static permittivity of stress-free cells in r²SCAN+rVV10 had errors of −31 to +145% (8 values) in HfO2 and its alloys and −11 to +27% (6 values) in ZrO2 and its alloys."], "members": [{"member": "Hf0.5Zr0.5O2", "note": "In every method the polar cell lies 34 to 41% of the way from the pure phase to the tetragonal phase, so its piezoelectric constants can be far from an undistorted one's.", "r²SCAN+rVV10": 26.4, "r²SCAN": 26.9, "PBEsol": 28.3, "LDA": 27.6, "HSE06": 25.7}, {"member": "HfO2", "r²SCAN+rVV10": 21.1, "r²SCAN": 21.8, "PBEsol": 22.5, "LDA": 21.5, "HSE06": 21.0}, {"member": "ZrO2", "note": "Its own record lists a doubt. Of two searches for the stress-free polar phase, before any neutral vacancy was added, the less distorted cell was kept, which lay 15% of the way to another phase or variant. The other, at 40%, was 6 meV per formula unit lower in r²SCAN+rVV10.", "r²SCAN+rVV10": 26.4, "r²SCAN": 26.9, "PBEsol": 27.6, "LDA": 28.2, "HSE06": 25.7}], "agreement": {"margin": 0.3, "all methods": {"on_each_member's_sign": {"disagree": 0}, "on_each_pair's_order": {"agree": 2, "disagree": 1}}, "r²SCAN against r²SCAN+rVV10": {"on_each_member's_sign": {"disagree": 0}, "on_each_pair's_order": {"agree": 2, "disagree": 0, "too_close_to_tell": 1}, "mean_difference": 0.567, "mean_absolute_difference_as_percent_of_the_mean_size": 2.3, "mean_absolute_difference_in_changes_between_members_as_percent_of_their_mean_size": 3.8}, "PBEsol against r²SCAN+rVV10": {"on_each_member's_sign": {"disagree": 0}, "on_each_pair's_order": {"agree": 2, "disagree": 0, "too_close_to_tell": 1}, "mean_difference": 1.5, "mean_absolute_difference_as_percent_of_the_mean_size": 6.1, "mean_absolute_difference_in_changes_between_members_as_percent_of_their_mean_size": 13.2}, "LDA against r²SCAN+rVV10": {"on_each_member's_sign": {"disagree": 0}, "on_each_pair's_order": {"agree": 2, "disagree": 0, "too_close_to_tell": 1}, "mean_difference": 1.13, "mean_absolute_difference_as_percent_of_the_mean_size": 4.6, "mean_absolute_difference_in_changes_between_members_as_percent_of_their_mean_size": 26.4}, "HSE06 against r²SCAN+rVV10": {"on_each_member's_sign": {"disagree": 0}, "on_each_pair's_order": {"agree": 2, "disagree": 0, "too_close_to_tell": 1}, "mean_difference": -0.5, "mean_absolute_difference_as_percent_of_the_mean_size": 2.0, "mean_absolute_difference_in_changes_between_members_as_percent_of_their_mean_size": 11.3}}}, {"quantity": "the polar phase's e33, in C/m²", "methods_and_checks": ["DFT, for one domain at 0 K, from structures that the learned potential PET-MAD proposed. Each functional has its own relaxations. Signs are for an axis along the polarisation, as counted from the fluorite structure. This quantity wasn't checked against measurements in HfO2 or ZrO2."], "members": [{"member": "Hf0.5Zr0.5O2", "note": "In every method the polar cell lies 34 to 41% of the way from the pure phase to the tetragonal phase, so its piezoelectric constants can be far from an undistorted one's.", "PBEsol": 0.05, "LDA": 0.63, "HSE06": -0.1}, {"member": "HfO2", "r²SCAN": -1.04, "PBEsol": -1.08, "HSE06": -1.02}, {"member": "ZrO2", "note": "Its own record lists a doubt. Of two searches for the stress-free polar phase, before any neutral vacancy was added, the less distorted cell was kept, which lay 15% of the way to another phase or variant. The other, at 40%, was 6 meV per formula unit lower in r²SCAN+rVV10.", "r²SCAN": -1.02, "PBEsol": -1.11, "LDA": -1.25, "HSE06": -0.91}]}, {"quantity": "the polar phase's d33 with its plane clamped, in pm/V", "methods_and_checks": ["DFT, for one domain at 0 K, from structures that the learned potential PET-MAD proposed. Each functional has its own relaxations. Signs are for an axis along the polarisation, as counted from the fluorite structure. This quantity wasn't checked against measurements in HfO2 or ZrO2."], "members": [{"member": "Hf0.5Zr0.5O2", "note": "In every method the polar cell lies 34 to 41% of the way from the pure phase to the tetragonal phase, so its piezoelectric constants can be far from an undistorted one's.", "r²SCAN": 0.11, "PBEsol": 0.45, "LDA": 2.29, "HSE06": -0.13}, {"member": "HfO2", "r²SCAN": -2.68, "PBEsol": -2.91, "LDA": -3.12, "HSE06": -2.59}, {"member": "ZrO2", "note": "Its own record lists a doubt. Of two searches for the stress-free polar phase, before any neutral vacancy was added, the less distorted cell was kept, which lay 15% of the way to another phase or variant. The other, at 40%, was 6 meV per formula unit lower in r²SCAN+rVV10.", "r²SCAN": -2.72, "PBEsol": -3.05, "LDA": -3.25, "HSE06": -2.36}]}, {"quantity": "the tetragonal phase's mean static permittivity", "methods_and_checks": ["DFT, for one domain at 0 K, from structures that the learned potential PET-MAD proposed. Each functional has its own relaxations. Against measurements, the static permittivity of stress-free cells in r²SCAN+rVV10 had errors of −31 to +145% (8 values) in HfO2 and its alloys and −11 to +27% (6 values) in ZrO2 and its alloys."], "members": [{"member": "Hf0.5Zr0.5O2", "note": "In r²SCAN+rVV10, r²SCAN, PBEsol and HSE06 the tetragonal cell has distorted with the cell's own period, and only 71 to 76% of the Hf and Zr that could have eight bonds keep them. That can halve its permittivity.", "r²SCAN+rVV10": 34.3, "r²SCAN": 36.6, "PBEsol": 36.1, "LDA": 32.9, "HSE06": 34.8}, {"member": "HfO2", "note": "In every method the tetragonal cell has distorted with the cell's own period, and only 38% of the Hf and Zr that could have eight bonds keep them. That can halve its permittivity.", "r²SCAN+rVV10": 25.5, "r²SCAN": 26.4, "PBEsol": 27.0, "LDA": 25.2, "HSE06": 25.1}, {"member": "ZrO2", "note": "In r²SCAN and HSE06 the tetragonal cell has distorted with the cell's own period, and only 57% of the Hf and Zr that could have eight bonds keep them. That can halve its permittivity. The other methods are in a less distorted form.", "r²SCAN+rVV10": 34.2, "r²SCAN": 33.1, "PBEsol": 36.3, "LDA": 33.7, "HSE06": 30.5}], "agreement": {"margin": 0.3, "all methods": {"on_each_member's_sign": {"disagree": 0}, "on_each_pair's_order": {"agree": 2, "disagree": 1}}, "r²SCAN against r²SCAN+rVV10": {"on_each_member's_sign": {"disagree": 0}, "on_each_pair's_order": {"agree": 2, "disagree": 0, "too_close_to_tell": 1}, "mean_difference": 0.7, "mean_absolute_difference_as_percent_of_the_mean_size": 4.6, "mean_absolute_difference_in_changes_between_members_as_percent_of_their_mean_size": 38.6}, "PBEsol against r²SCAN+rVV10": {"on_each_member's_sign": {"disagree": 0}, "on_each_pair's_order": {"agree": 2, "disagree": 0, "too_close_to_tell": 1}, "mean_difference": 1.8, "mean_absolute_difference_as_percent_of_the_mean_size": 5.7, "mean_absolute_difference_in_changes_between_members_as_percent_of_their_mean_size": 6.8}, "LDA against r²SCAN+rVV10": {"on_each_member's_sign": {"disagree": 0}, "on_each_pair's_order": {"agree": 2, "disagree": 0, "too_close_to_tell": 1}, "mean_difference": -0.733, "mean_absolute_difference_as_percent_of_the_mean_size": 2.3, "mean_absolute_difference_in_changes_between_members_as_percent_of_their_mean_size": 12.5}, "HSE06 against r²SCAN+rVV10": {"on_each_member's_sign": {"disagree": 0}, "on_each_pair's_order": {"agree": 2, "disagree": 0, "too_close_to_tell": 1}, "mean_difference": -1.2, "mean_absolute_difference_as_percent_of_the_mean_size": 4.9, "mean_absolute_difference_in_changes_between_members_as_percent_of_their_mean_size": 47.7}}}, {"quantity": "the monoclinic phase's mean static permittivity", "methods_and_checks": ["DFT, for one domain at 0 K, from structures that the learned potential PET-MAD proposed. Each functional has its own relaxations. Against measurements, the static permittivity of stress-free cells in r²SCAN+rVV10 had errors of −31 to +145% (8 values) in HfO2 and its alloys and −11 to +27% (6 values) in ZrO2 and its alloys."], "members": [{"member": "Hf0.5Zr0.5O2", "r²SCAN+rVV10": 18.0, "r²SCAN": 18.5, "PBEsol": 18.9, "LDA": 17.9, "HSE06": 17.9}, {"member": "HfO2", "r²SCAN+rVV10": 17.2, "r²SCAN": 17.5, "PBEsol": 18.0, "LDA": 17.2, "HSE06": 16.8}, {"member": "ZrO2", "r²SCAN+rVV10": 19.4, "r²SCAN": 19.7, "PBEsol": 20.1, "LDA": 19.0, "HSE06": 19.0}], "agreement": {"margin": 0.2, "all methods": {"on_each_member's_sign": {"disagree": 0}, "on_each_pair's_order": {"disagree": 0}}, "r²SCAN against r²SCAN+rVV10": {"on_each_member's_sign": {"disagree": 0}, "on_each_pair's_order": {"disagree": 0}, "mean_difference": 0.367, "mean_absolute_difference_as_percent_of_the_mean_size": 2.0, "mean_absolute_difference_in_changes_between_members_as_percent_of_their_mean_size": 9.1}, "PBEsol against r²SCAN+rVV10": {"on_each_member's_sign": {"disagree": 0}, "on_each_pair's_order": {"disagree": 0}, "mean_difference": 0.8, "mean_absolute_difference_as_percent_of_the_mean_size": 4.4, "mean_absolute_difference_in_changes_between_members_as_percent_of_their_mean_size": 9.1}, "LDA against r²SCAN+rVV10": {"on_each_member's_sign": {"disagree": 0}, "on_each_pair's_order": {"disagree": 0}, "mean_difference": -0.167, "mean_absolute_difference_as_percent_of_the_mean_size": 0.9, "mean_absolute_difference_in_changes_between_members_as_percent_of_their_mean_size": 18.2}, "HSE06 against r²SCAN+rVV10": {"on_each_member's_sign": {"disagree": 0}, "on_each_pair's_order": {"disagree": 0}, "mean_difference": -0.3, "mean_absolute_difference_as_percent_of_the_mean_size": 1.6, "mean_absolute_difference_in_changes_between_members_as_percent_of_their_mean_size": 13.6}}}]}